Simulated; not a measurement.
{"formula": "SrCo2Zn3", "space_group": "P6/mmm", "property": "optical response and colour of a metal", "method": {"name": "r²SCAN", "program": "dft", "known_error": "In our tests on 21 metals, its reflectance near 633 nm missed the measured one by 4 percentage points in the median, but by 19 to 28 in copper, TiN and AuAl₂, and in an earlier test by 38 in VN."}, "notes": ["The spectrum is that of independent particles, without local fields or spin–orbit coupling. The free electrons' damping isn't calculated, but taken as 0.1 eV. The transitions between bands are smeared by 0.1 eV, and their lifetimes, which would smooth peaks and dips, are left out.", "A reflectance is a flat surface's at normal incidence, and the colour is that of its mirror reflection in daylight. They and ε are means over polarisations. The film is free-standing and has that mean ε, and the sunlight is AM1.5G. The sphere is far smaller than the wavelength, and a value for a range is a mean over photon energy.", "These are the figures of the magnetic order that is given, and can change much with that order. The plasma energy and colour can be far off if the moments are false. Its magnetic order, with its orbitals, has less symmetry than the structure, and so adds to any difference between polarisations. Domains, or warmth, would average that part out.", "The lowest plasmon is taken as the first energy at which ε₁ rises through zero with an ε₂ under 2, or under 5 if that zero is sharp. The strongest peak of energy loss can lie far higher. Over 8 eV ε₁ often grazes zero, so the plasmon can be many eV wide, and another zero could have counted. Its energy hasn't been tested against measurement.", "The remaining notes are on the crystal's structure and ground state.", "r²SCAN puts the magnetic metals Cr, Fe and Co too low in energy beside many of their compounds, so one that has been made can seem unstable, most of all where that element is among its competing phases.", "r²SCAN can give a metal moments that are too large, or that the real one lacks, and can choose the wrong order."], "caution": "The crystal's structure or ground state is in some doubt; see the notes after the results.", "structure": {"cell": {"a": 5.542, "c": 3.865}, "sites": [["Sr", "1a", 0, 0, 0], ["Co", "2c", "1/3", "2/3", 0], ["Zn", "3g", 0.5, 0, 0.5]], "relaxed_in": "r²SCAN", "starting_structure": "a calculated one from the Alexandria database"}, "values": {"unscreened_plasma_energy_of_free_electrons_eV": 3.16, "polarisation_of_plasmon_and_onset": "along c", "lowest_plasmon_eV": 11.94, "interband_onset_eV": null, "reflectance_percent": {"450 nm": 50, "550 nm": 62, "633 nm": 63, "650 nm": 63}, "permittivity_at_633_nm": {"ε1": -8.0, "ε2": 21}, "interband_ε2": {"0.5 eV": 32, "0.75 eV": 43, "1 eV": 38, "1.25 eV": 43, "1.5 eV": 31, "2 eV": 20, "3 eV": 7.9, "5 eV": 5.6}, "plasmonic_quality_−ε1/ε2_at_633_nm": 0.38, "colour_CIELAB": {"L*": 83, "a*": -2, "b*": 10, "C*": 10}, "sunlight_absorbed_by_an_opaque_piece_percent": 40, "daylight_through_a_10_nm_film_percent": 28, "width_of_hyperbolic_range_eV": null, "absorption_of_a_small_sphere_in_water_um2_per_um3": {"400 to 700 nm": 21, "700 to 1350 nm": 3.7}, "mean_interband_ε2_from_800_to_2500_nm": 39}, "ground_state": {"method": "r²SCAN", "program": "dft", "energy_above_hull_meV_per_atom": 166, "magnetic_order": "antiferromagnetic", "kind_of_order_is_decided_in_this_method": false}, "notes_on_the_results": {"notes": ["The free electrons' plasma energy is 3.16 eV (1.9 across c and 4.7 along c). The plasmon is given for light polarised along c, where the crystal conducts best. With the transitions between bands, the lowest plasmon lies at 11.94 eV, where that polarisation's ε₁ rises through zero and ε₂, with the free electrons' part, is 0.96.", "Up to 8 eV, the mean ε₂ of the transitions between bands has a local peak of 42 at 0.8 eV. For light polarised along c, the ε₂ of the transitions between bands is already over 1 at 0.3 eV, the lowest energy that is looked at, so no onset is given. A clear window, in which it stays under 1 just above the plasmon, is looked for only where the plasmon lies under 5 eV.", "At 633 nm, by axis, ε is −3.9 + 21i across c and −16 + 23i along c. Depending on the polarisation, the reflectance runs from 56 to 71%, a contrast of 15 points.", "The absorption of a small sphere of it in water has no strong, clear peak between 0.5 and 5 eV, but rises to 94 μm² per μm³ by 5 eV. The sphere's plasmon needs ε₁ near −3.5 and a small ε₂.", "From 0.3 eV, the lowest energy that is looked at, to 1.86 eV, ε₁ is negative for one polarisation and positive for another, and that is the widest of several such stretches. But to count as hyperbolic it has to be larger in size than ε₂ in both, and no such range is 0.05 eV wide. Within that stretch it comes nearest at 0.31 eV, where ε is 4.5 + 29i across c and −126 + 111i along c.", "The order of its spins splits polarisations that the structure makes alike, so its contrast between polarisations and any hyperbolic range may owe something to that order, and aren't given as values.", "The remaining notes are on the crystal's structure and ground state.", "The magnetic order is undecided, since the lowest states are too close to rank with confidence.", "In its magnetic order, a distortion strains the crystal by up to 0.9% and shifts atoms by up to 0.03 Å, which is averaged out in the structure that is given."]}, "run_times": {"this_property": ["r²SCAN single point with independent-particle optics (12 atoms, 432 k-points, 216-point k-mesh for the optics, 172 bands, k·p interpolation between the k-points, spin-polarised): 1.8 min on 16 vCPUs (Intel Xeon)."]}}